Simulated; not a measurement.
{"formula": "Rb4IrO4", "space_group": "C2/m", "property": "a calculation that gave no result", "of": {"calculation": "magnetocrystalline anisotropy", "settings": {"functional": "r2SCAN", "self-consistent": false}}, "method": {"name": "magnetocrystalline anisotropy, for the crystal as relaxed in r²SCAN", "program": "our DFT code"}, "notes": ["The remaining notes are on the crystal's structure and ground state.", "The magnetic orders were compared without spin–orbit coupling, which is strong on Ir, and can change which is lowest.", "r²SCAN can choose the wrong magnetic order, or give one to a crystal that really has none."], "caution": "The crystal's structure or ground state is in some doubt; see the notes after the results.", "structure": {"cell": {"a": 9.687, "b": 6.519, "c": 6.38, "beta": 106.66}, "sites": [["Rb", "4i", 0.1904, 0, 0.5906], ["Rb", "4i", 0.3792, 0, 0.1456], ["Ir", "2a", 0, 0, 0], ["O", "8j", 0.1072, 0.2074, 0.1919]], "relaxed_in": "r²SCAN", "starting_structure": "a calculated one, made by putting other elements into a structure from the Materials Project or the Crystallography Open Database and relaxing it with the learned potential PET-OMat"}, "ground_state": {"method": "r²SCAN", "program": "our DFT code", "energy_above_hull_meV_per_atom": 0, "magnetic_order": "antiferromagnetic"}, "notes_on_the_results": {"notes": ["The anisotropy is not settled, since second variation couldn't be solved, and self-consistent runs alone aren't made for an order of so low a symmetry. The finest k-mesh has 24 points, with a smearing of 0.05 eV.", "The remaining notes are on the crystal's structure and ground state.", "An estimate puts this formula's other structure higher. It rests on a stored DFT result in ABINIT's r²SCAN, shifted by a fit to the scale of our DFT code's r²SCAN. Only the shift depends on a structure that a learned potential relaxed.", "Without a U, the gap in r²SCAN of a compound with moments on an open d shell can be several times too narrow."]}, "run_times": {"this_calculation": ["Our DFT code, r²SCAN single point with force-theorem magnetic anisotropy, stopped by an error (18 atoms, 24 k-points, spin-polarised): 37 s on 16 vCPUs (Intel Xeon).", "Our DFT code, r²SCAN single point (18 atoms, 24 k-points, spin-polarised): 18 s on 16 vCPUs (Intel Xeon).", "pymatgen, Ewald sums of magnetic dipoles: 1 s on 4 vCPUs (Intel Xeon).", "Together these used 15 vCPU-minutes."]}}